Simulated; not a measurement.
{"material": "amorphous B₅₉H₄₁ at 1.688 g/cm³", "family": "covalent amorphous films", "design": {"base": "B", "second": "H", "second_percent": 41, "third": null, "third_percent": 0, "fourth": null, "fourth_percent": 0, "packing": 89}, "nominal_atomic_percent": {"B": 59.0, "H": 41.0}, "method": "Learned potentials (NEPs) cooled 6 melts of about 141 atoms (starting temperature 2000 to 2200 K) at 4.4 to 19 K/ps, at the design's density. Of several coolings of each, the amorphous one of lowest energy was annealed by the learned potential PET-MAD. The amorphous ones were 6 from NEP89. r²SCAN+rVV10 then relaxed each glass's atoms at 0 K. Springs hindered gas molecules from forming while it was hot, and where there is Si they also hinder any O from bonding to C or H. The density is an input. So fast a quench leaves far more dangling bonds than a real film has, and the composition may really crystallise or unmix. VASP then calculated the cells in r²SCAN+rVV10 at one k-point, without spin. A cell counts as relaxed if no force is over 0.15 eV/Å. A learned potential proposes how the ions follow a strain or a field, and directions in which it slides are pinned. That can leave one cell's modulus a fifth too high. The moduli are Voigt's averages, an upper bound. Neighbours are counted within 0.4 Å of the sum of their covalent radii but not across four-membered rings, and their means are over the atoms other than hydrogen. The mean bond length averages each kind of bond's median, and leaves out bonds to hydrogen. The formation energy is from the elements' crystals and molecules, whose runs had their own cutoff and k-meshes, with no correction. The electrons' responses are plain r²SCAN's. The spectrum is of independent electrons on a finer mesh, with the empty bands raised by HSE06's shift. The index is at 633 nm, from ε∞ in a finite field, with that spectrum's dispersion. A defect's absorption can pull a cell's index below √ε∞.", "check_against_measurements": {"summary": "Against measurements on deposited films, at their measured densities, this method's mean error, and its root-mean-square error in a change, were: Young's modulus 15% high and 31% (9 cases, and 4 with no value); index 31% high and 76% (10 cases, and 7 with no value); dielectric constant κ 4% low and 23% (13 cases, and 1 with no value). Over amorphous materials of all sorts, they were 1% high and 2% for 50 bond lengths, and 1% high and 13% for 53 coordination numbers. The index did no better than predicting no change. No formation energy or thermal conductivity was compared.", "properties": {"Young's modulus": {"bar": "missed, with an error in a change of 31%, against a bar of 22% and 143% for predicting no change", "least_change_taken_as_resolved": "37%"}, "dielectric constant κ": {"bar": "missed, with an error in a change of 23%, against a bar of 15% and 40% for predicting no change", "least_change_taken_as_resolved": "27%"}, "mean bond length": {"bar": "missed, with an error in a change of 2.7% among films, against a bar of 2% and 22% for predicting no change", "least_change_taken_as_resolved": "4%"}, "mean coordination number": {"bar": "missed, with an error in a change of 13% (15% among films), against a bar of 10% and 69% for predicting no change", "least_change_taken_as_resolved": "17%"}}, "failed": {"refractive index": "an error in a change of 76%, against a bar of 3.5% and 18% for predicting no change"}}, "density_g_per_cm3": {"mean": 1.688, "standard_error": 0.0, "cells": 6}, "youngs_modulus_gpa": {"mean": 122.62, "standard_error": 4.66, "cells": 5}, "mean_coordination": {"mean": 6.175, "standard_error": 0.02, "cells": 6}, "mean_bond_length_angstrom": {"mean": 1.77, "standard_error": 0.003, "cells": 6}, "formation_energy_ev_per_atom": {"mean": 0.043, "standard_error": 0.005, "cells": 6}, "pressure_gpa": {"mean": 8.098, "standard_error": 0.263, "cells": 6}, "reuss_lower_bound_on_youngs_modulus_gpa": 104.202, "neighbours": {"B": {"B": {"number": 5.422, "median_distance_angstrom": 1.77}, "H": {"number": 0.753, "median_distance_angstrom": 1.18}}, "H": {"B": {"number": 1.084, "median_distance_angstrom": 1.18}}}, "notes_on_the_results": {"remarks": ["Cell 1 gave no response to a field. The electrons didn't reach self-consistency.", "Cell 2 gave no ions' response. The learned potential, which proposes the ions' moves, kept sliding into other minima.", "Cell 2 gave no elastic constants. The learned potential, which proposes the ions' moves, kept sliding into other minima.", "Cell 3 gave no response to a field. Its ε∞ was very uneven or far too large, as a level in the gap can make it, and is left out.", "Cell 4 gave no response to a field. The electrons didn't reach self-consistency.", "HSE06's highest filled and lowest empty levels at Γ, which may be a defect's, lie 0.75, 1.13, 0.68, 0.66 eV apart in the cells. It puts the six levels on each side of the gap 0.60 eV further apart, on average, than r²SCAN does."]}, "run_times": ["melt and quenches on learned NEPs in LAMMPS, and an anneal on PET-MAD-S 1.6, 6 runs (138 to 142 atoms): 10,803 to 11,289 s each on 4 vCPUs (AMD EPYC).", "r²SCAN+rVV10 relaxation in VASP, 6 runs (138 to 142 atoms): 597 to 2,754 s each on 16 vCPUs (AMD EPYC, Intel Xeon).", "r²SCAN response to a field in VASP, with no result, 2 runs: 2,338 to 2,545 s each on 16 vCPUs (AMD EPYC).", "r²SCAN+rVV10 elastic constants in VASP, 5 runs (138 to 142 atoms): 853 to 1,270 s each on 16 vCPUs (AMD EPYC, Intel Xeon).", "HSE06 levels in VASP, 4 runs (138 to 142 atoms): 64 to 79 s each on 16 vCPUs (AMD EPYC, Intel Xeon).", "r²SCAN optical spectrum in VASP, 4 runs (138 to 142 atoms): 212 to 286 s each on 16 vCPUs (AMD EPYC, Intel Xeon).", "r²SCAN response to a field in VASP, 2 runs (138 to 142 atoms): 652 to 950 s each on 16 vCPUs (AMD EPYC).", "r²SCAN+rVV10 force constants in VASP, with no result: 423 s on 16 vCPUs (AMD EPYC).", "r²SCAN+rVV10 elastic constants in VASP, with no result: 506 s on 16 vCPUs (AMD EPYC).", "r²SCAN+rVV10 force constants in VASP (142 atoms): 1,036 s on 16 vCPUs (AMD EPYC)."]}